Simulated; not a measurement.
{"formula": "Na4Zr2Si3O12", "space_group": "R-3c", "property": "large polarons", "method": {"name": "r²SCAN, by Fröhlich's model and Feynman's solution of it, from the band masses, the Born charges and the vibrations at Γ", "program": "dft", "known_error": "In our tests on six simple semiconductors and halides, the electrons' coupling lay within 20% of the value that follows from measurements in five (listed by Devreese, arXiv:cond-mat/0004497) and was half of it in CuCl (whose measured phonon we took from memory), and holes, edges of d or f bands and compounds of Pb, Bi or Po weren't tested."}, "notes": ["Masses are in electron masses, at the polar phonons' energy from each band edge, and α is the Fröhlich coupling. The model leaves out short-range forces, which can trap a carrier whatever its α.", "The remaining notes are on the crystal's structure and ground state.", "A measured crystal that otherwise matches it is reported with a distortion to a lower symmetry, which the calculated one lacks.", "The gap in r²SCAN is typically 20 to 30% too narrow, by our tests."], "structure": {"cell": {"a": 9.225, "c": 21.987}, "sites": [["Na", "6b", 0, 0, 0], ["Na", "18e", 0.3675, 0, 0.25], ["Zr", "12c", 0, 0, 0.146], ["Si", "18e", 0.7022, 0, 0.25], ["O", "36f", 0.012, 0.2003, 0.6902], ["O", "36f", 0.0176, 0.1844, 0.417]], "relaxed_in": "r²SCAN", "starting_structure": "a measured one from the Crystallography Open Database"}, "values": {"electron_frohlich_coupling": 2.87, "electron_polaron_binding_meV": 191, "electron_polaron_mass_m_e": 1.1, "hole_frohlich_coupling": 6.01, "hole_polaron_binding_meV": null, "hole_polaron_mass_m_e": null, "mean_longitudinal_polar_phonon_meV": 64}, "ground_state": {"method": "r²SCAN", "program": "dft", "energy_above_hull_meV_per_atom": 2, "magnetic_order": "none"}, "notes_on_the_results": {"notes": ["ε∞ is 2.93 and ε₀ is 11.9, and 1/ε∞ − 1/ε₀, as a mean over directions, is 0.257. The longitudinal polar modes that screen most lie between 25 and 134 meV. One mean stands for them only roughly.", "Electrons, at Γ: the conductivity mass is 0.60, and α uses ⟨√m⟩² = 0.52. Summed over the polar modes, α is 2.87, and with a mean phonon of 64 meV the length √(ħ/2mω) is 10.7 Å. The polaron is bound by 191 meV, and its mass is 1.1.", "Holes, at Γ: the conductivity mass is 2.2, and α uses ⟨√m⟩² = 2.2. Summed over the polar modes, α is 6.01, and with a mean phonon of 63 meV the length √(ħ/2mω) is 5.2 Å. The polaron is bound by 424 meV, and its mass is 19. With the band's anisotropy, the coupling adds to the polaron's mass, to first order, as α = 6.72 would in a round band. By direction and band, the masses run from about 1.4 to 6.0 or more, so one mass stands for them only roughly. The polaron's binding and mass count as no value, since so strongly coupled a carrier may well trap itself and hop, which a large polaron's model doesn't describe.", "Each band within 0.12 eV of an edge is calculated out to 0.4 Å⁻¹ from it, and interpolated smoothly between the calculated directions. The conductivity mass is from the carriers' mean squared speed in those bands, by Boltzmann's weights. Their kT is set to two fifths of the phonons' energy, so that a parabolic band's current would be carried at that energy.", "For the coupling and the range of masses, a band is taken as a parabola in each direction, which understates α and the polaron's mass where it flattens further out. Where it doesn't reach the phonons' energy, the parabola is fitted where it comes nearest to that, and is rough. In the coupling, a split-off band counts by its Boltzmann factor at 300 K, or is left out if it's over 0.04 eV away and flat in some direction. A polaron's mass is the conductivity mass times the factor that Feynman's whole solution gives for the ellipsoid that best fits its band.", "The remaining notes are on the crystal's structure and ground state.", "The crystal's relaxation began in space group R3c with 42 atoms in the primitive cell, and ended within 0.03 Å of the higher symmetry of space group R-3c."]}, "run_times": {"this_property": ["r²SCAN DFPT Γ-point phonons, permittivity and Born charges with their ground state (42 atoms, 3×3×3 k-mesh, further k-points of its own for the field's response): 2.8 min on 16 vCPUs (Intel Xeon).", "r²SCAN single point with band energies (42 atoms, 3×3×3 k-mesh, bands at 56 k-points): 73 s on 16 vCPUs (Intel Xeon).", "Together these used 65 vCPU-minutes."]}}